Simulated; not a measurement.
{"formula": "MnAsO2", "space_group": "P-1", "property": "Bader charges", "method": {"name": "r²SCAN+U (U = 1.7 eV on Mn), with Bader's analysis of the density", "program": "our DFT code", "known_error": "In our tests on over 100 crystals, our DFT code's and VASP's mean charges of an element differed by 0.01 e in the median, and by about 0.3 e at most, in perchlorates, where our DFT code's match a calculation with all the electrons."}, "notes": ["A Bader charge is not an oxidation state: in a salt it's usually smaller, and in an alloy it also counts how the atoms share the space.", "Our own script averages the atoms' charges, and gives any maximum of the density on a bond between two like atoms of a non-metal or metalloid to those atoms.", "Electrons between the atoms, as in an electride, count as an atom's unless the density has a maximum there.", "The remaining notes are on the crystal's structure and ground state.", "The crystal's structure is within 0.1 Å of space group C2/m.", "r²SCAN+U can choose the wrong magnetic order, or give one to a crystal that really has none.", "With a U, an order of the d orbitals can distort a crystal far more than it really does."], "caution": "The crystal's structure or ground state is in some doubt; see the notes after the results.", "structure": {"cell": {"a": 2.889, "b": 3.105, "c": 6.445, "alpha": 101.68, "beta": 90.22, "gamma": 117.28}, "sites": [["Mn", "1a", 0, 0, 0], ["As", "1f", 0.5, 0, 0.5], ["O", "2i", 0.4045, 0.8104, 0.1693]], "relaxed_in": "r²SCAN+U (U = 1.7 eV on Mn)", "starting_structure": "a calculated one from the Alexandria database"}, "values": {"mean_charges_e": {"Mn": 1.78, "As": 0.67, "O": -1.23}, "mean_basin_volumes_Å3": {"Mn": 8.1, "As": 18.1, "O": 11.9}}, "ground_state": {"method": "r²SCAN+U", "program": "our DFT code", "energy_above_hull_meV_per_atom": 245, "magnetic_order": "antiferromagnetic", "kind_of_order_is_decided_in_this_method": false}, "notes_on_the_results": {"notes": ["The remaining notes are on the crystal's structure and ground state.", "The crystal's relaxation began in space group R-3m with 4 atoms in the primitive cell, and didn't keep that symmetry.", "The crystal comes out as a metal with its U, which suits insulators: a U favours moments, and an order of charges or orbitals that would open a gap can be missed."]}, "run_times": {"this_property": ["Our DFT code, r²SCAN+U single point with Bader charges (8 atoms, 3,136 k-points, spin-polarised): 2.8 min on 16 vCPUs (AMD EPYC)."]}}